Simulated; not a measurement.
{"formula": "GeSe2", "space_group": "I-42d", "property": "point defect", "of": {"defect": "Br on Se's site"}, "method": {"name": "HSE06 supercell at one k-point, with the atoms relaxed from where r²SCAN+rVV10 left them after a search in PBEsol, and corrected for its size, with r²SCAN+rVV10's changes of energy in a larger supercell of 96 atoms", "program": "VASP 6.6.1, with our DFT code for the band gap and the permittivities, and pydefect 0.10.1 for the correction", "known_error": "Twenty donors' levels were 0.13 eV from measured ones on average, but the eight deeper than 0.1 eV were 0.3 off and the worst 1.2; those tests had no larger supercell and no relaxation in the hybrid."}, "notes": ["Charges from +1 to −1 were calculated, in a supercell of 48 atoms whose images lie 11.6 Å apart. There, at one mean-value k-point, away from Γ, VASP relaxed eight defect structures with PBEsol, and then, with r²SCAN+rVV10, the best at each charge that the defect held. A relaxation stops, often at its first step in the second functional, once it is predicted to gain under 4 meV more in the first or 8 meV in the second, and that gain is counted. One that runs out of steps may have up to 50 meV left. The size correction (after Kumagai and Oba) uses a static permittivity of 9.4 to 10.5 by axis.", "Only the nearest neighbours are listed, so longer bonds may be left out.", "The remaining notes are on the crystal's structure and ground state.", "The gap in r²SCAN+rVV10 is typically 20 to 30% too narrow, by our tests."], "caution": "Some of these results are doubtful; see the notes after them.", "structure": {"cell": {"a": 5.796, "c": 9.631}, "sites": [["Ge", "4a", 0, 0, 0], ["Se", "8d", 0.2475, 0.25, 0.125]], "relaxed_in": "r²SCAN+rVV10", "starting_structure": "a calculated one from the Materials Project"}, "values": {"host_band_gap_eV": 2.46, "stable_charges": [1, -1], "further_charges_may_be_stable": true, "transition_levels": [{"charges": "+1/-1", "above_valence_band_eV": 1.48, "below_conduction_band_eV": 0.98}]}, "ground_state": {"method": "r²SCAN+rVV10", "program": "our DFT code", "energy_above_hull_meV_per_atom": 0, "magnetic_order": "none"}, "notes_on_the_results": {"notes": ["VASP then relaxed the perfect cell and three of the defect's structures in HSE06, on the same lattice but without dispersion forces. The perfect cell's atoms moved by up to 0.02 Å, which gained 0.06 eV, and the defect's structures were given the same moves beforehand. The valence-band top is the perfect cell's highest level, moved by r²SCAN's step from its k-point to the true top. The gap of 2.46 eV is HSE06's by our DFT code on r²SCAN's structure, plus the 0.09 eV by which relaxing widened it at the cell's k-point.", "With r²SCAN+rVV10, VASP also relaxed the states that are stable or nearly so in a larger supercell, of 96 atoms whose images lie 15.1 Å apart, and corrected them likewise. That changed their energies by 0.00 eV at +1, −0.03 eV at 0 and −0.07 eV at −1. HSE06 wasn't run in that cell, and its energies at those charges are given the same changes.", "As the Fermi level rises through the gap, the defect's charge goes from +1 to −1. (+1/−1) lies 1.48 eV above the valence-band top and 0.98 eV below the conduction-band bottom. It takes more than one electron at once, but there the charge 0 lies 0.05 eV higher, so near that a negative U isn't shown.", "Counting from the valence-band top, the study from r²SCAN+rVV10's energies, in HSE06's gap of 2.37 eV on r²SCAN's structure, has (+1/−1) at 1.33 eV.", "At a charge of +1, it has 2 Ge at 2.52 Å, where Se had 2 Ge at 2.36 Å. At a charge of −1, it has 1 Ge at 2.33 Å, where Se had 2 Ge at 2.36 Å, and lies 0.8 Å off the site.", "The defect's own relaxation in HSE06 gained 0.01 eV at +1, 0.01 eV at 0 and 0.02 eV at −1.", "The following capture's numbers are only for information, and aren't settled, since one of its two states isn't counted as stable. At a charge of −1 the defect can capture a hole from the valence-band top, which frees 1.43 eV. The atoms then move, by 7.9 amu^½ Å in mass-weighted distance, and give 0.65 eV to phonons, so the emission peaks at 0.77 eV. Of that relaxation, 0.07 eV is the correction for the cell's size, mostly for the ions' polarisation beyond it. The motion and its forces are only those within the cell. By the forces that set off that motion, the phonons' mean energy is 18 meV, and so the Huang–Rhys factor is 37. That makes the band 0.25 eV wide at half its height in the cold, and 0.44 eV at 300 K. The two states' parabolas cross 0.23 eV up, which is the classical barrier to capture without light. Any error in HSE06's gap passes into these energies. This capture is at the level (0/−1), 1.43 eV above the valence-band top and 1.03 eV below the conduction-band bottom. That isn't among the levels above, since the state at a charge of 0 misses being stable by 0.05 eV where it comes nearest. In that state, with one unpaired electron and 69% of the atoms' spin on one Ge and two Se, it has 1 Ge at 2.35 Å, where Se had 2 Ge at 2.36 Å, and lies 0.5 Å off the site.", "HSE06 often makes so wide a gap too narrow, by a few tenths of an eV or, in the widest, by over 2 eV, so levels may lie further from one edge or both than is given, and one just inside the true gap may be missed."]}, "run_times": {"this_property": ["Our DFT code, r²SCAN single point, 2 runs (6 atoms): 5 s (75 k-points) and 11 s (245 k-points) on 4 vCPUs (Intel Xeon 6975P-C).", "Our DFT code, r²SCAN single point with band energies, 3 runs (6 atoms): from 4 s (5×5×5 k-mesh, bands at 4 k-points) to 8 s (75 k-points, bands at 29 k-points) on 4 vCPUs, summing to 18 s.", "Our DFT code, HSE06 single point with band energies (6 atoms, 75 k-points, bands at 8 k-points): 40 s on 16 vCPUs (AMD EPYC).", "Our DFT code, r²SCAN DFPT Γ-point phonons, permittivity and Born charges with their ground state (6 atoms, 5×5×5 k-mesh, 5×5×5 k-mesh for the density and further k-points of its own for the field's response): 64 s on 4 vCPUs (Intel Xeon 6975P-C).", "pydefect, finite-size charge corrections, 12 runs: 2 to 3 s each on 4 vCPUs (AMD EPYC), summing to 26 s.", "Its runs, timed or not, include those on the perfect crystal, and the semilocal search for the defect's structures."]}}